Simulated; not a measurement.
{"formula": "CeZn5", "space_group": "P6/mmm", "property": "magnetic ground state among collinear orders", "method": {"name": "r²SCAN", "program": "dft", "known_error": "On compounds of Ce, Yb and the actinides in our tests, it told rightly whether a magnet has a net moment or is an antiferromagnet in 29 of 41, and gave moments to 30 of 43 that have no magnetic order."}, "notes": ["The moments are spins alone, and a site's is that within a sphere whose radius is about 0.4 of its atom's shortest bond.", "r²SCAN leaves the 4f electron of trivalent Ce at the Fermi level, which can make an insulator a metal. A partly filled 4f shell has several states in r²SCAN, and a calculation can end in one that is up to 0.1 eV per atom above the lowest.", "r²SCAN can give a metal moments that are too large, or that the real one lacks, and can choose the wrong order.", "The moment on Ce is the spin alone, without the orbital moment, which opposes the spin and is usually larger."], "caution": "Some of these results are doubtful; see the notes after them.", "values": {"magnetic_order": "antiferromagnetic", "kind_of_order_is_decided_in_this_method": false, "net_moment_μB_per_formula_unit": 0.0, "site_moments_μB": {"Ce": [0.99, -0.99]}, "list_of_orders": [{"order": "parallel spins", "energy_meV_per_magnetic_atom": 0}, {"order": "the ground state's order (spins opposed in none of the Ce–Ce pairs at 4.20 Å and 2/3 at 5.35 Å)", "energy_meV_per_magnetic_atom": 0.6}, {"order": "spins opposed in all of the Ce–Ce pairs at 4.20 Å and 2/3 at 5.35 Å", "energy_meV_per_magnetic_atom": 3.8}, {"order": "spins opposed in all of the Ce–Ce pairs at 4.20 Å and none at 5.35 Å", "energy_meV_per_magnetic_atom": 4.6}]}, "structure": {"cell": {"a": 5.363, "c": 4.201}, "sites": [["Ce", "1a", 0, 0, 0], ["Zn", "2c", "1/3", "2/3", 0], ["Zn", "3g", 0.5, 0, 0.5]], "relaxed_in": "r²SCAN", "starting_structure": "a measured one from the Crystallography Open Database"}, "ground_state": {"method": "r²SCAN", "program": "dft", "energy_above_hull_meV_per_atom": 0}, "notes_on_the_results": {"notes": ["By their coarse meshes of k-points, the list's energies can be several meV off.", "Learned potentials relaxed some other structures of this formula and put them higher, and DFT didn't calculate them, so one may still be lower.", "The magnetic order is undecided, since the states that were compared may fill their orbitals differently. The values are for the one that ends lowest. Spins are parallel out to 4.20 Å, and opposed in 2/3 of the Ce–Ce pairs at 5.36 Å and in 2/3 at 6.81 Å. The spins form alternating (100) layers, 4.6 Å apart.", "This is the lowest state found from five collinear starts. The list's distances and energies, per Ce, are from rougher runs with fewer k-points, on the structure relaxed from parallel spins. With the two compared states relaxed and with the full k-points, this state lies 58 meV per Ce below parallel spins. The list leaves out the state without moments, which lies at +214.", "In our runs on such 4f spins, the parallel order and the best opposed one mostly lie within a few meV, so a difference this large probably comes from another filling of the 4f orbitals. So the order is in doubt."]}}